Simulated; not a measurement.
{"formula": "Ca5(BO3)3F", "space_group": "Cm", "property": "electric field gradients and quadrupole couplings", "method": {"name": "r²SCAN", "program": "dft", "known_error": "In our tests on 74 crystals, 83 quadrupole couplings of various elements lay typically 10% from the measured ones, and within 25% four times in five, though small ones can be far off."}, "notes": ["The gradients are for atoms at rest. Vzz is the tensor's principal value of largest size. A coupling is the size of eQVzz/h, for the isotope's tabulated quadrupole moment Q (Stone, IAEA, INDC(NDS)-0833, 2021). A site's number counts its element's sites in the structure's order.", "The remaining notes are on the crystal's structure and ground state.", "The gap in r²SCAN is typically 20 to 30% too narrow, by our tests."], "caution": "Some of these results are doubtful; see the notes after them.", "structure": {"cell": {"a": 8.122, "b": 16.041, "c": 3.534, "beta": 100.77}, "sites": [["Ca", "2a", 0, 0, 0], ["Ca", "4b", 0.1121, 0.3823, 0.2932], ["Ca", "4b", 0.2351, 0.1783, 0.6358], ["B", "2a", 0.3542, 0, 0.6757], ["B", "4b", 0.4194, 0.304, 0.0494], ["O", "2a", 0.1823, 0, 0.587], ["O", "4b", 0.057, 0.1453, 0.0601], ["O", "4b", 0.264, 0.3272, 0.8474], ["O", "4b", 0.4321, 0.2282, 0.2367], ["O", "4b", 0.4413, 0.0742, 0.721], ["F", "2a", 0.7952, 0, 0.3927]], "relaxed_in": "r²SCAN", "starting_structure": "a measured one from the Crystallography Open Database"}, "values": {"sites": {"Ca1": {"Vzz_1e21_V_per_m2": 1.88, "asymmetry": 0.11, "isotope": "43Ca", "quadrupole_coupling_size_MHz": 1.86, "highest_NQR_line_MHz": 0.398}, "Ca2": {"Vzz_1e21_V_per_m2": -2.45, "asymmetry": 0.9, "isotope": "43Ca", "quadrupole_coupling_size_MHz": 2.42, "highest_NQR_line_MHz": 0.473}, "Ca3": {"Vzz_1e21_V_per_m2": 2.01, "asymmetry": 0.35, "isotope": "43Ca", "quadrupole_coupling_size_MHz": 1.99, "highest_NQR_line_MHz": 0.42}, "B1": {"Vzz_1e21_V_per_m2": 2.76, "asymmetry": 0.04, "Vzz_axis": "along c", "isotope": "11B", "quadrupole_coupling_size_MHz": 2.7, "highest_NQR_line_MHz": 1.35}, "B2": {"Vzz_1e21_V_per_m2": 2.7, "asymmetry": 0.02, "Vzz_axis": "at 90° to its shortest bond (to O)", "isotope": "11B", "quadrupole_coupling_size_MHz": 2.65, "highest_NQR_line_MHz": 1.33}, "O1": {"Vzz_1e21_V_per_m2": -5.46, "asymmetry": 0.87, "isotope": "17O", "quadrupole_coupling_size_MHz": 3.38, "highest_NQR_line_MHz": 0.913}, "O2": {"Vzz_1e21_V_per_m2": -5.63, "asymmetry": 0.8, "isotope": "17O", "quadrupole_coupling_size_MHz": 3.48, "highest_NQR_line_MHz": 0.952}, "O3": {"Vzz_1e21_V_per_m2": -5.74, "asymmetry": 0.62, "isotope": "17O", "quadrupole_coupling_size_MHz": 3.55, "highest_NQR_line_MHz": 1.0}, "O4": {"Vzz_1e21_V_per_m2": -5.32, "asymmetry": 0.73, "isotope": "17O", "quadrupole_coupling_size_MHz": 3.29, "highest_NQR_line_MHz": 0.911}, "O5": {"Vzz_1e21_V_per_m2": -5.69, "asymmetry": 0.62, "isotope": "17O", "quadrupole_coupling_size_MHz": 3.52, "highest_NQR_line_MHz": 0.992}, "F": {"Vzz_1e21_V_per_m2": 0.84, "asymmetry": 0.42}}}, "ground_state": {"method": "r²SCAN", "program": "dft", "energy_above_hull_meV_per_atom": 4, "magnetic_order": "none"}, "notes_on_the_results": {"notes": ["By Löwdin's projections, B1's p orbital along the axis of Vzz holds 0.55 electrons, and the two across it 0.65 each on average; B2's p orbital along the axis of Vzz holds 0.56 electrons, and the two across it 0.65 each on average. These counts move charge from anions to cations, so they compare only between sites with like neighbours, and to about 0.03 electron. So small an imbalance says little about the gradient.", "Where the asymmetry is near 1, Vzz's sign and axis say little."]}, "run_times": {"this_property": ["r²SCAN single point with electric field gradients (18 atoms, 192 k-points): 10 s on 16 vCPUs (Intel Xeon).", "r²SCAN single point (18 atoms, 192 k-points): 16 s on 16 vCPUs (Intel Xeon).", "Together these used 6.9 vCPU-minutes."]}}